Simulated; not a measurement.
{"formula": "Gd2Tl", "space_group": "P6_3/mmc", "property": "magnetic moments under pressure", "method": {"name": "r²SCAN, from cells of slightly less and more volume with the shape and atoms relaxed, at 0 K", "program": "dft", "known_error": "In our tests of r²SCAN on three strongly magnetic metals, the net moment's fall with pressure was within 12% of the measured one in two of them, but three times too small in YFe₂, and in 29 crystals whose d ln m/d ln V was 1 or more, another meta-GGA found no magnetic order in half, and typically differed by a factor of two in the rest."}, "notes": ["The values leave out spin–orbit coupling.", "The remaining notes are on the crystal's structure and ground state.", "r²SCAN can choose the wrong magnetic order in a metal."], "caution": "The crystal's structure or ground state is in some doubt; see the notes after the results.", "values": {"log_moment_slope_with_log_volume": 0.07, "hydrostatic_bulk_modulus_GPa": 53.3}, "structure": {"cell": {"a": 5.457, "c": 6.757}, "sites": [["Gd", "2a", 0, 0, 0], ["Gd", "2c", "1/3", "2/3", 0.25], ["Tl", "2d", "1/3", "2/3", 0.75]], "relaxed_in": "r²SCAN", "starting_structure": "a measured one from the Crystallography Open Database"}, "ground_state": {"method": "r²SCAN", "program": "dft", "energy_above_hull_meV_per_atom": 0, "magnetic_order": "antiferromagnetic"}, "notes_on_the_results": {"notes": ["With 2% less and more volume (steps of 0.02 in ln V), and the shape and atoms relaxed, in the same magnetic order, the pressure changes by +1.11 and −1.02 GPa, which is a bulk modulus of 53.3 GPa. Each 1% of volume changes a by 0.30% and c by 0.40%.", "The integral of the spin density's size, which is 5.35 μB per atom, changes by −0.14% when squeezed and by +0.14% when stretched, so d ln m/d ln V is 0.07.", "The remaining notes are on the crystal's structure and ground state.", "In its magnetic order, a distortion strains the crystal by up to 1.0% and shifts atoms by up to 0.04 Å, which is averaged out in the structure that is given."]}, "run_times": {"this_property": ["r²SCAN relaxation in a fixed cell, 6 runs (12 atoms, 280 k-points, spin-polarised): from 28 s (1 step) to 71 s (4 steps) on 16 vCPUs (AMD EPYC), summing to 4.6 min."]}}